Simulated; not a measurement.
{"formula": "Y6As2PSe3", "space_group": "C2/m", "property": "relaxed structure and formation energy", "method": {"name": "r²SCAN", "program": "dft", "known_error": "On compounds other than oxides and halides in our tests, it missed measured formation enthalpies by 0.06 eV per atom and volumes by 1.6% on average. Its competing phases and elements may have used any of our builds. Put on one zero, their energies agreed within 0.13 meV per atom in nine of ten, but about one magnetic run in fifty ended in another state."}, "notes": ["A learned potential took the relaxation's first steps, and DFT finished it. No distortion of lower symmetry was looked for, except any that an order of spins or orbitals brings, so the crystal may be unstable against one.", "The hull is built from a list of measured and predicted phases of these elements, in the same method. Most of those were relaxed by a learned potential and then loosely by DFT, which in a few left the potential's cell as it was.", "In our tests the cohesive energies of 22 transition metals missed by 0.4 eV per atom on average, and a compound carries its elements' errors in proportion.", "The states at the Fermi level are averaged over about 0.1 eV.", "A label such as Y1 counts that element's sites, in the structure's order.", "The formation energy is relative to hcp Y (ferromagnetic in r²SCAN, unlike the real metal; the moments lower that metal by about 40 meV per Y atom), black As (not its usual form), black P (measured enthalpies usually start from red P or else from white P, which lies higher) and trigonal Se.", "Our list of phases has no other structure of this formula, so none was compared."], "structure": {"cell": {"a": 17.849, "b": 4.069, "c": 8.192, "beta": 103.72}, "sites": [["Y", "4i", 0.1598, 0, 0.0869], ["Y", "4i", 0.1688, 0, 0.5758], ["Y", "4i", 0.4979, 0, 0.7659], ["As", "4i", 0.3333, 0, 0.667], ["P", "2a", 0, 0, 0], ["Se", "2c", 0, 0, 0.5], ["Se", "4i", 0.3322, 0, 0.1667]], "relaxed_in": "r²SCAN", "before_relaxation": {"source": "a calculated one from the Alexandria database", "space_group": "C2/m", "cell": {"a": 17.9, "b": 4.08, "c": 8.213, "beta": 103.81}, "sites": [["Y", "4i", 0.1596, 0, 0.0863], ["Y", "4i", 0.1685, 0, 0.576], ["Y", "4i", 0.498, 0, 0.7665], ["As", "4i", 0.3333, 0, 0.6671], ["P", "2a", 0, 0, 0], ["Se", "2c", 0, 0, 0.5], ["Se", "4i", 0.3321, 0, 0.1666]]}}, "values": {"formation_energy_eV_per_atom": -2.005, "energy_above_hull_meV_per_atom": 0, "cohesive_energy_eV_per_atom": 5.46, "band_gap_eV": 0.0, "states_at_fermi_level_per_eV_per_atom": 0.33, "unenhanced_sommerfeld_coefficient_mJ_per_K2_per_mol_of_atoms": 0.78, "density_g_per_cm3": 5.46, "volume_Å3_per_atom": 24.08, "magnetic_order": "none", "dimensions_of_bonding": 3, "is_polar": false, "nearest_neighbours_Å": {"Y–P": 2.77, "Y–As": 2.84, "Y–Se": 2.93}, "neighbours": {"Y1": "1 P at 2.77 Å, 2 As at 2.85 Å and 3 Se (2 at 2.94 and 1 at 2.99 Å) [YPAs₂Se₃ octahedron, angles 86 to 93°]", "Y2": "3 As (2 at 2.84 and 1 at 2.85 Å) and 3 Se at 2.93 Å [YAs₃Se₃ octahedron]", "Y3": "2 P at 2.79 Å, 1 As at 2.86 Å and 3 Se (1 at 2.95 and 2 at 2.99 Å) [YP₂AsSe₃ octahedron, angles 86 to 94°]", "As": "6 Y (2 at 2.84, 3 at 2.85 and 1 at 2.86 Å)", "P": "6 Y (2 at 2.77 and 4 at 2.79 Å)", "Se1 and Se2": "6 Y at 2.93 to 2.99 Å"}, "shortest_distances_of_other_pairs_Å": {"Y–Y": 3.82}, "lowest_mixture_of_other_formulas": [{"formula": "Y2AsSe", "space_group": "R-3m", "share_of_atoms": 0.667, "formation_energy_eV_per_atom": -1.984, "structure_is_by_analogy": true}, {"formula": "Y2PSe", "space_group": "R-3m", "share_of_atoms": 0.333, "formation_energy_eV_per_atom": -2.048, "structure_is_by_analogy": true}], "energy_above_that_mixture_meV_per_atom": 0}, "notes_on_the_results": {"notes": ["Through its 2 As, 1 P and 3 Se, Y1 shares edges with 12 Y, and corners with 6 Y (Y–P/As/Se–Y 178 to 180°). Through its 3 As and 3 Se, Y2 shares edges with 12 Y, and corners with 6 Y (Y–As/Se–Y 178 to 180°). Through its 1 As, 2 P and 3 Se, Y3 shares edges with 12 Y, and corners with 6 Y (Y–P/As/Se–Y 178 to 180°).", "No lower state came from starting with parallel spins."]}, "run_times": {"relaxation_and_ground_state": ["The learned potential PET-MAD, first guess at the structure, which DFT may not use (12 atoms): 16 s on 4 vCPUs (AMD EPYC).", "r²SCAN single point, 2 runs (12 atoms): 16 s (135 k-points, light settings) and 20 s (36 k-points, spin-polarised) on 4 vCPUs (AMD EPYC).", "r²SCAN single point, 3 runs (12 atoms): from 10 s (135 k-points, spin-polarised, light settings) to 15 s (288 k-points) on 16 vCPUs (AMD EPYC), summing to 37 s.", "r²SCAN relaxation (12 atoms, 135 k-points, 5 steps): 15 s on 16 vCPUs (AMD EPYC).", "r²SCAN single point with band energies (12 atoms, 160 k-points, bands at 225 k-points): 16 s on 16 vCPUs (AMD EPYC).", "Together these used 22 vCPU-minutes."]}}